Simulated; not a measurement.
{"formula": "(C6H8N2)(C6I2F4)", "space_group": "P-1", "property": "band gap", "method": {"name": "HSE06, without phonons or spin–orbit coupling, but for the values that name the coupling", "program": "dft", "known_error": ""}, "notes": ["The change that spin–orbit coupling makes to the gap is from HSE06 made self-consistent with it.", "Coordinates of k are in the reciprocal axes of the conventional cell."], "values": {"band_gap_eV": 3.9, "gap_type": "indirect, but nearly direct", "valence_top_at": "Γ", "conduction_bottom_at": "zone-boundary point k = (0.5, 0, 0.5)", "least_direct_gap_eV": 3.93, "least_direct_gap_at": "zone-boundary point k = (0.5, 0, 0.5)", "band_gap_with_spin_orbit_eV": 3.83, "least_direct_gap_with_spin_orbit_eV": 3.86}, "structure": {"cell": {"a": 5.631, "b": 6.224, "c": 10.227, "alpha": 85.41, "beta": 76.67, "gamma": 77.61}, "sites": [["C", "2i", 0.0625, 0.2841, 0.0427], ["C", "2i", 0.0816, 0.1625, 0.5464], ["C", "2i", 0.1297, 0.9141, 0.3843], ["C", "2i", 0.1745, 0.5971, 0.905], ["C", "2i", 0.1739, 0.3354, 0.6015], ["C", "2i", 0.2337, 0.38, 0.9497], ["H", "2i", 0.0265, 0.4322, 0.6753], ["H", "2i", 0.2352, 0.8449, 0.2891], ["H", "2i", 0.2494, 0.4449, 0.5214], ["H", "2i", 0.3249, 0.2585, 0.6513], ["N", "2i", 0.2097, 0.0739, 0.4296], ["I", "2i", 0.4308, 0.7381, 0.7596], ["F", "2i", 0.1318, 0.0748, 0.0823], ["F", "2i", 0.4602, 0.2577, 0.9039]], "relaxed_in": "r²SCAN+rVV10", "starting_structure": "a measured one from the Crystallography Open Database"}, "ground_state": {"method": "r²SCAN+rVV10", "program": "dft", "energy_above_hull_meV_per_atom": 361, "band_gap_eV": 3.01, "band_gap_with_spin_orbit_eV": 2.95, "magnetic_order": "none"}, "run_times": {"this_property": ["HSE06 single point with band energies, 2 runs (28 atoms): 13 s (12 k-points, bands at 1 k-point) and 17 s (18 k-points, bands at 7 k-points) on 16 vCPUs (AMD EPYC).", "HSE06+SOC single point with band energies (28 atoms, 12 k-points, bands at 1 k-point): 60 s on 16 vCPUs (AMD EPYC).", "Together these used 24 vCPU-minutes."]}}